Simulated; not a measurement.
{"formula": "Ti2CrPd", "space_group": "P4/mmm", "property": "magnetic moments under pressure", "method": {"name": "r²SCAN, from cells of slightly less and more volume with the shape and atoms relaxed, at 0 K", "program": "dft", "known_error": "In our tests of r²SCAN on three strongly magnetic metals, the net moment's fall with pressure was within 12% of the measured one in two of them, but three times too small in YFe₂, and in 29 crystals whose d ln m/d ln V was 1 or more, another meta-GGA found no magnetic order in half, and typically differed by a factor of two in the rest."}, "notes": ["The remaining notes are on the crystal's structure and ground state.", "r²SCAN puts the magnetic metals Cr, Fe and Co too low in energy beside many of their compounds, so one that has been made can seem unstable, most of all where that element is among its competing phases.", "r²SCAN can give a metal moments that are too large, or that the real one lacks, and can choose the wrong order."], "values": {"log_moment_slope_with_log_volume": 5.95, "hydrostatic_bulk_modulus_GPa": 149}, "structure": {"cell": {"a": 3.077, "c": 6.211}, "sites": [["Ti", "2g", 0, 0, 0.2321], ["Cr", "1c", 0.5, 0.5, 0], ["Pd", "1d", 0.5, 0.5, 0.5]], "relaxed_in": "r²SCAN", "starting_structure": "a calculated one from the Open Quantum Materials Database"}, "ground_state": {"method": "r²SCAN", "program": "dft", "energy_above_hull_meV_per_atom": 31, "magnetic_order": "ferromagnetic"}, "notes_on_the_results": {"notes": ["With 2% less and more volume (steps of 0.02 in ln V), and the shape and atoms relaxed, in the same magnetic order, the pressure changes by +3.13 and −2.82 GPa, which is a bulk modulus of 149 GPa. Each 1% of volume changes a by 0.33% and c by 0.35%.", "The integral of the spin density's size, which is 0.57 μB per atom, changes by −11.59% when squeezed and by +12.21% when stretched, so d ln m/d ln V is 5.95. The net moment changes by −0.006 and +0.005 μB per formula unit."]}, "run_times": {"this_property": ["r²SCAN relaxation in a fixed cell, 7 runs (4 atoms, 3,584 k-points, spin-polarised): from 11 s (1 step) to 19 s (3 steps) on 16 vCPUs (AMD EPYC), summing to 1.8 min."]}}